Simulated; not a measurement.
{"formula": "ScZr2Ni9", "space_group": "P4/mmm", "property": "electric field gradients and quadrupole couplings", "method": {"name": "r²SCAN", "program": "dft", "known_error": "In our tests on 74 crystals, 83 quadrupole couplings of various elements lay typically 10% from the measured ones, and within 25% four times in five, though small ones can be far off."}, "caution": "Some of these results are doubtful; see the notes after them.", "structure": {"cell": {"a": 3.701, "c": 11.085}, "sites": [["Sc", "1a", 0, 0, 0], ["Zr", "2g", 0, 0, 0.3302], ["Ni", "1c", 0.5, 0.5, 0], ["Ni", "2e", 0, 0.5, 0.5], ["Ni", "2h", 0.5, 0.5, 0.3336], ["Ni", "4i", 0, 0.5, 0.1654]], "relaxed_in": "r²SCAN", "starting_structure": "a calculated one from the Alexandria database"}, "values": {"sites": null}, "ground_state": {"method": "r²SCAN", "program": "dft", "energy_above_hull_meV_per_atom": 26, "magnetic_order": "none"}, "notes_on_the_results": {"notes": ["The gradients are for atoms at rest. Vzz is the tensor's principal value of largest size, in 10²¹ V/m², and η its asymmetry. C_Q is the size of eQVzz/h, for ⁴⁵Sc, which has spin 7/2 and Q = −220 mb (Stone, IAEA, INDC(NDS)-0833, 2021). A site's number counts its element's sites in the structure's order. None is given as a value, since a gradient at Sc didn't settle.", "The gradient at Sc didn't settle, since its Vzz of about −0.10 changes by 0.05 on a coarser mesh of k-points.", "Vzz at other sites: Zr +0.21, Ni1 −2.64, Ni2 −3.47, Ni3 −3.83, Ni4 −3.52. Vzz at Zr is unsure, since it changes much with the k-points.", "At another element's site that isn't called unsure, a coarser mesh of k-points may change the gradient by up to a quarter, or by 0.04 × 10²¹ V/m² where it is small."]}, "run_times": {"this_property": ["r²SCAN single point with electric field gradients (12 atoms, 1,152 k-points): 20 s on 16 vCPUs (AMD EPYC).", "r²SCAN single point with electric field gradients (12 atoms, 588 k-points): 23 s on 4 vCPUs (AMD EPYC).", "Together these used 6.9 vCPU-minutes."]}}